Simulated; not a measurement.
{"material": "Pm-3m ErMg(111) on I4/mmm WSi₂(110)", "family": "joints between two conductors", "design": {"substrate": "WSi2", "film": "ErMg", "fit": 1}, "method": "One abrupt interface between two stoichiometric slabs in vacuum, at 0 K, with the film strained to the substrate. Indices are on the axes of each space group's standard setting. Each crystal was relaxed beforehand in r²SCAN+rVV10 in VASP. The learned potential PET-MAD ranked its faces and endings, and with D3 chose the arrangement, and but for magnetic metals and some other magnets set the film's thinning and inner displacements and each slab's far face, which DFT holds as they are. r²SCAN+rVV10 in our DFT code (PAW, 480 eV, dipole correction) relaxed up to 6 Å on each side of the interface, and the same atoms of each slab alone, for up to three pairs of endings. The values are those of the pair with the highest work of separation less the cost of its two cuts, which is the potential's less what the bare slabs gain in DFT.", "check_against_measurements": {"summary": "The works were compared with published values for 30 pairs. The 6 pairs of solid elements, whose values rest on estimated surface energies, were 0.27 J/m² off (root mean square), but the 24 of a metal on a carbide, nitride or boride, mostly measured as liquid drops and then raised by 28% (the median by which the solid metals' calculated surface energies exceed their liquids' measured surface tensions), were 1.3 J/m² too high on average, and their differences hardly beat predicting none (1.15 against 1.26 J/m²). The work functions of 41 faces, nearly all of elements, were 0.31 eV off, and 0.11 eV too low on average. Works between other compounds, and the distance, are unchecked. About a fifth of the library was added after this comparison: most of its magnets, ordered alloys and semimetals, every crystal of over 24 atoms, and those with Pr, Nd or a noble gas.", "properties": {"work of separation": {"bar": "missed, with an error in a change of 1.18 J/m², against a bar of 0.45 and 1.44 for predicting no change", "least_change_taken_as_resolved": "1.45 J/m²"}, "contact potential": {"bar": "missed, with an error in a change of 0.41 eV, against a bar of 0.30 and 0.82 for predicting no change", "least_change_taken_as_resolved": "0.45 eV"}}}, "known_limit": "Where our DFT code holds a lanthanide's 4f shell in the core, it uses pslibrary's PAW files with an added f projector. That projector was set by agreement with VASP, so a repeat in VASP isn't wholly independent.", "warnings": ["The 4f electrons of Er are held in the core, as for a trivalent atom, by pslibrary's PAW files with an added f projector that was set by agreement with VASP.", "Nothing tests how far the two crystals would react in time, or whether this interface could be grown. Other faces, endings or oxygen contents can give very different values."], "substrate": {"formula": "WSi2", "space_group": "I4/mmm", "lattice_lengths_A": [3.204, 3.204, 7.795], "face": "(110)", "cells_in_the_ending": 1, "outer_planes_before_relaxing": "WSi₂, WSi₂ at 2.3 Å", "on_the_relaxed_bare_face": "each element's outermost atom lies at a depth of 0.0 Å for Si and 0.1 Å for W", "bare_work_function_eV": 4.33}, "film": {"formula": "ErMg", "space_group": "Pm-3m", "lattice_lengths_A": [3.749, 3.749, 3.749], "face": "(111)", "cells_in_the_ending": 1, "outer_planes_before_relaxing": "Er, Mg at 1.1 Å, Er at 2.2 Å", "on_the_relaxed_bare_face": "each element's outermost atom lies at a depth of 0.0 Å for Er and 1.0 Å for Mg", "note": "The lattice lengths are the unstrained crystal's, and the bare levels the strained film's.", "bare_work_function_eV": 2.8}, "fit": "3 cells of ErMg(111) on 4 of WSi₂(110), with [11-2] along [1-11], in 70.6 Å² and 108 atoms; the film is strained by −1.3% and −2.0% in the plane and +0.6% along its normal", "values": {"work_of_separation_J_per_m2": 2.82, "shortest_distance_across_A": 2.49, "contact_potential_eV": -1.52}, "standard_errors": {}, "definitions": {"work_of_separation_J_per_m2": "The energy to part the interface into two relaxed slabs, with the film still strained.", "shortest_distance_across_A": "The shortest distance between an atom of the substrate and one of the film.", "contact_potential_eV": "The film's work function less the substrate's, on the bare faces that join."}, "search": ["the learned potential PET-MAD, with D3's dispersion, relaxed 32 placings of 2 pairs of endings, and has a work of separation of 2.65 J/m² for this one", "WSi₂ ends, before relaxing and in one cell of its face, in WSi₂, WSi₂ at 2.3 Å", "ErMg ends, before relaxing and in one cell of its face, in Er, Mg at 1.1 Å, Er at 2.2 Å", "the potential has no spin, and was given Y in place of Er"], "other_endings": ["in the same DFT with ErMg ending in Mg, Er at 1.1 Å, Mg at 2.2 Å, which ranks 0.18 J/m² behind: contact potential −0.67 eV and work of separation 2.64 J/m², with a bare work function of 3.66 eV for ErMg and Mg–Si nearest across (its joined cell's furthest atom, of Er, moved 0.48 Å)"], "bonding": "shortest distance across 2.49 Å (Er–Si, the film's atom first); contacts within 1.17 times their covalent radii and 0.7 Å of both atoms' shortest: Er–Si 12.7 per nm² at 2.49–3.25 Å, Mg–Si 5.7 per nm² at 2.68–2.87 Å, Er–W 2.8 per nm² at 2.72–3.08 Å, Mg–W 4.2 per nm² at 3.00–3.28 Å", "structure": {"cell_A": [[9.016, 0.0, 0.0], [-4.463, 7.834, 0.0], [0.0, 0.0, 38.4]], "symbols": "W Si Si W Si Si W Si Si W Si Si W Si Si W Si Si W Si Si W Si Si W Si Si W Si Si W Si Si W Si Si W Si Si W Si Si W Si Si W Si Si W Si Si W Si Si W Si Si W Si Si W Si Si W Si Si W Si Si W Si Si Mg Er Mg Er Mg Er Mg Er Mg Er Mg Er Mg Er Mg Er Mg Er Mg Er Mg Er Mg Er Mg Er Mg Er Mg Er Mg Er Mg Er Mg Er", "substrate_atoms": 72, "positions_from_the_learned_potential_A": [[1.14, 1.96, 6.77], [-1.13, 3.28, 6.61], [3.41, 0.64, 6.61], [4.51, 0.0, 8.97], [2.26, 1.31, 8.89], [0.02, 2.61, 8.89], [1.14, 1.96, 11.17], [-1.12, 3.27, 11.17], [3.39, 0.65, 11.17], [0.04, 7.83, 13.43], [2.26, 1.3, 13.41], [0.03, 2.6, 13.41], [1.15, 1.95, 15.62], [-1.13, 3.28, 15.63], [3.39, 0.65, 15.71], [-4.45, 7.82, 17.92], [2.25, 1.36, 18.04], [0.01, 2.64, 17.65], [-1.09, 5.88, 6.77], [-3.37, 7.2, 6.61], [1.18, 4.56, 6.61], [2.28, 3.92, 8.97], [0.03, 5.22, 8.89], [-2.21, 6.53, 8.89], [-1.09, 5.88, 11.17], [-3.35, 7.19, 11.17], [1.16, 4.57, 11.17], [2.28, 3.92, 13.43], [0.03, 5.22, 13.43], [-2.21, 6.53, 13.43], [-1.1, 5.87, 15.66], [-3.34, 7.19, 15.71], [1.15, 4.57, 15.74], [-2.21, 3.9, 17.89], [0.0, 5.22, 18.25], [-2.2, 6.48, 17.97], [5.65, 1.96, 6.77], [3.37, 3.28, 6.61], [7.92, 0.64, 6.61], [0.0, 0.0, 8.97], [6.77, 1.31, 8.89], [4.52, 2.61, 8.89], [5.65, 1.96, 11.17], [3.39, 3.27, 11.17], [7.9, 0.65, 11.17], [4.55, 7.83, 13.42], [6.76, 1.31, 13.43], [4.53, 2.6, 13.43], [5.65, 1.96, 15.68], [3.4, 3.25, 15.73], [7.9, 0.65, 15.71], [4.46, 0.02, 17.86], [6.77, 1.31, 18.04], [4.52, 2.6, 18.26], [3.42, 5.88, 6.77], [1.14, 7.2, 6.61], [5.69, 4.56, 6.61], [-2.23, 3.92, 8.97], [4.54, 5.22, 8.89], [2.29, 6.53, 8.89], [3.42, 5.88, 11.17], [1.16, 7.19, 11.17], [5.67, 4.57, 11.17], [6.78, 3.92, 13.41], [4.53, 5.23, 13.39], [2.29, 6.53, 13.39], [3.4, 5.89, 15.6], [1.14, 7.19, 15.68], [5.69, 4.54, 15.62], [2.28, 3.93, 17.94], [4.54, 5.18, 17.6], [2.35, 6.49, 17.79], [3.69, 7.46, 31.79], [6.67, 2.24, 30.73], [0.66, 2.24, 29.9], [3.7, 7.47, 28.69], [6.68, 2.26, 27.52], [0.66, 2.27, 26.46], [3.7, 7.49, 25.37], [6.69, 2.26, 24.08], [0.75, 2.43, 23.31], [3.85, 7.62, 22.19], [6.4, 2.46, 20.58], [0.4, 2.32, 20.21], [3.66, 2.23, 31.79], [2.17, 4.85, 30.73], [5.18, 4.86, 29.9], [3.67, 2.25, 28.69], [2.18, 4.87, 27.52], [5.19, 4.88, 26.46], [3.67, 2.27, 25.37], [2.19, 4.91, 24.33], [5.08, 4.8, 23.26], [3.69, 2.08, 22.02], [2.16, 4.61, 21.26], [4.92, 5.15, 20.14], [-0.83, 4.84, 31.79], [-2.32, 7.46, 30.73], [0.69, 7.47, 29.9], [-0.83, 4.86, 28.69], [-2.31, 7.48, 27.52], [0.69, 7.49, 26.46], [-0.82, 4.88, 25.37], [-2.33, 7.47, 24.1], [0.72, 7.41, 23.29], [-1.0, 4.95, 21.96], [-2.15, 7.63, 20.4], [1.36, 7.22, 20.21]], "relaxed_positions_A": [[1.14, 1.96, 6.77], [-1.13, 3.28, 6.61], [3.41, 0.64, 6.61], [4.51, 0.0, 8.97], [2.26, 1.31, 8.89], [0.02, 2.61, 8.89], [1.14, 1.96, 11.17], [-1.12, 3.27, 11.17], [3.39, 0.65, 11.17], [0.05, 7.84, 13.44], [2.26, 1.31, 13.41], [0.03, 2.6, 13.44], [1.16, 1.94, 15.65], [-1.13, 3.29, 15.68], [3.39, 0.65, 15.75], [-4.44, 7.8, 17.96], [2.25, 1.36, 18.18], [0.05, 2.72, 17.67], [-1.09, 5.88, 6.77], [-3.37, 7.2, 6.61], [1.18, 4.56, 6.61], [2.28, 3.92, 8.97], [0.03, 5.22, 8.89], [-2.21, 6.53, 8.89], [-1.09, 5.88, 11.17], [-3.35, 7.19, 11.17], [1.16, 4.57, 11.17], [2.28, 3.92, 13.44], [0.03, 5.23, 13.44], [-2.2, 6.53, 13.46], [-1.11, 5.88, 15.67], [-3.32, 7.19, 15.74], [1.15, 4.58, 15.76], [-2.19, 3.91, 17.95], [0.03, 5.16, 18.58], [-2.18, 6.46, 18.03], [5.65, 1.96, 6.77], [3.37, 3.28, 6.61], [7.92, 0.64, 6.61], [0.0, 0.0, 8.97], [6.77, 1.31, 8.89], [4.52, 2.61, 8.89], [5.65, 1.96, 11.17], [3.39, 3.27, 11.17], [7.9, 0.65, 11.17], [4.55, 7.83, 13.43], [6.76, 1.31, 13.46], [4.53, 2.6, 13.45], [5.66, 1.96, 15.73], [3.4, 3.24, 15.76], [7.9, 0.65, 15.75], [4.46, 0.02, 17.92], [6.81, 1.32, 18.11], [4.54, 2.6, 18.29], [3.42, 5.88, 6.77], [1.14, 7.2, 6.61], [5.69, 4.56, 6.61], [-2.23, 3.92, 8.97], [4.54, 5.22, 8.89], [2.29, 6.53, 8.89], [3.42, 5.88, 11.17], [1.16, 7.19, 11.17], [5.67, 4.57, 11.17], [6.79, 3.91, 13.41], [4.53, 5.23, 13.41], [2.29, 6.53, 13.41], [3.39, 5.89, 15.63], [1.14, 7.18, 15.75], [5.71, 4.54, 15.64], [2.32, 3.92, 17.97], [4.56, 5.17, 17.59], [2.39, 6.45, 17.91], [3.62, 7.48, 31.59], [6.6, 2.26, 30.53], [0.59, 2.27, 29.71], [3.63, 7.49, 28.5], [6.61, 2.28, 27.32], [0.6, 2.29, 26.26], [3.63, 7.51, 25.17], [6.61, 2.26, 23.89], [0.64, 2.46, 23.13], [3.78, 7.58, 22.18], [6.28, 2.58, 20.58], [0.14, 2.12, 20.15], [3.59, 2.25, 31.59], [2.11, 4.87, 30.53], [5.12, 4.88, 29.71], [3.6, 2.27, 28.5], [2.12, 4.89, 27.32], [5.12, 4.9, 26.26], [3.6, 2.29, 25.17], [2.14, 4.95, 24.07], [5.09, 4.8, 23.12], [3.56, 2.14, 21.8], [1.94, 4.53, 20.9], [4.78, 5.24, 20.08], [-0.9, 4.86, 31.59], [-2.39, 7.48, 30.53], [0.62, 7.49, 29.71], [-0.9, 4.88, 28.5], [-2.38, 7.5, 27.32], [0.63, 7.51, 26.26], [-0.89, 4.9, 25.17], [-2.39, 7.5, 23.94], [0.59, 7.47, 23.18], [-1.06, 5.02, 21.64], [-2.28, 7.66, 20.43], [1.34, 7.33, 20.24]], "largest_force_eV_per_A": 0.07}, "run_times": ["structure search with the learned potential PET-MAD and D3 (108 atoms): 161 s on 16 vCPUs (AMD EPYC).", "r²SCAN+rVV10 relaxation of a slab in our DFT code, 5 runs (36 to 108 atoms): 61 to 260 s each on 16 vCPUs (Intel Xeon).", "r²SCAN+rVV10 single point of a slab in our DFT code, 5 runs (36 to 108 atoms): 75 to 246 s each on 16 vCPUs (Intel Xeon)."]}